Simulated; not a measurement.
{"formula": "PbBi2F8", "space_group": "C2/m", "property": "relaxed structure and formation energy", "method": {"name": "r²SCAN", "program": "dft", "known_error": "On oxides and halides in our tests, it missed measured formation enthalpies by 0.07 eV per atom and volumes by 1% on average. Its competing phases and elements may have used any of our builds. Put on one zero, their energies agreed within 0.13 meV per atom in nine of ten, but about one magnetic run in fifty ended in another state."}, "notes": ["A learned potential took the relaxation's first steps, and DFT finished it. No distortion of lower symmetry was looked for, except any that an order of spins or orbitals brings, so the crystal may be unstable against one.", "The values with spin–orbit coupling rest on a further run, with no atom moved. All the others leave it out. In our tests on four compounds of Pb, formation energies lay 0.12 eV per atom below measured enthalpies on average without the coupling, and 0.03 below with it.", "The hull is built from a list of measured and predicted phases of these elements, in the same method. Most of those were relaxed by a learned potential and then loosely by DFT, which in a few left the potential's cell as it was.", "Without spin–orbit coupling, which lowers free atoms of Tl, Pb, Bi and Po, the cohesive energy is too high.", "A label such as F1 counts that element's sites, in the structure's order.", "The formation energy is relative to fcc Pb, rhombohedral Bi and F₂ molecules.", "Without spin–orbit coupling, the gap in r²SCAN of a compound of Pb, Bi or Po can be far wider than the real one, as it is in PbTe and Bi₂Te₃.", "With spin–orbit coupling a gap in r²SCAN is usually too narrow, so it needn't be nearer the real one than the gap without."], "structure": {"cell": {"a": 7.137, "b": 10.592, "c": 4.339, "beta": 102.54}, "sites": [["Pb", "2a", 0, 0, 0], ["Bi", "4h", 0, 0.3208, 0.5], ["F", "4g", 0, 0.2424, 0], ["F", "4i", 0.3677, 0, 0.1921], ["F", "8j", 0.1862, 0.1357, 0.5754]], "relaxed_in": "r²SCAN", "before_relaxation": {"source": "a calculated one from the Alexandria database", "space_group": "C2/m", "cell": {"a": 7.206, "b": 10.69, "c": 4.404, "beta": 102.15}, "sites": [["Pb", "2a", 0, 0, 0], ["Bi", "4h", 0, 0.3206, 0.5], ["F", "4g", 0, 0.2433, 0], ["F", "4i", 0.3698, 0, 0.1989], ["F", "8j", 0.1867, 0.1362, 0.5751]]}}, "values": {"formation_energy_eV_per_atom": -2.577, "energy_above_hull_meV_per_atom": 33, "cohesive_energy_eV_per_atom": 3.89, "band_gap_eV": 4.88, "gap_is_direct": false, "least_direct_gap_eV": 4.93, "density_g_per_cm3": 8.06, "volume_Å3_per_atom": 14.55, "magnetic_order": "none", "formation_energy_with_spin_orbit_eV_per_atom": -2.428, "band_gap_with_spin_orbit_eV": 4.04, "least_direct_gap_with_spin_orbit_eV": 4.13, "dimensions_of_bonding": 3, "is_polar": false, "nearest_neighbours_Å": {"Bi–F": 2.32, "Pb–F": 2.57}, "neighbours": {"Pb": "12 F at 2.57 to 2.94 Å", "Bi": "8 F at 2.32 to 2.39 Å", "F1": "2 Bi at 2.32 Å (138° apart) and 1 Pb at 2.57 Å", "F2": "2 Bi at 2.39 Å and 1 Pb at 2.58 Å", "F3": "2 Bi at 2.35 and 2.38 Å (110° apart) and 2 Pb at 2.88 and 2.94 Å"}, "shortest_distances_of_other_pairs_Å": {"Bi–Bi": 3.8}, "lowest_mixture_of_other_formulas": [{"formula": "Pb4Bi3F17", "space_group": "P1", "share_of_atoms": 0.545, "formation_energy_eV_per_atom": -2.608, "structure_is_by_analogy": true}, {"formula": "BiF3", "space_group": "Pnma", "share_of_atoms": 0.455, "formation_energy_eV_per_atom": -2.612, "structure_is_from": "the Materials Project"}], "energy_above_that_mixture_meV_per_atom": 33}, "notes_on_the_results": {"notes": ["Through its 12 F, Pb shares faces with 2 Pb and 4 Bi, edges with 4 Bi, and corners with 4 Bi. Through its 8 F, Bi shares faces with 2 Pb, edges with 2 Pb and 3 Bi, and corners with 2 Pb and 2 Bi.", "Learned potentials relaxed some other structures of this formula and put them higher, and DFT didn't calculate them. The nearest is in space group I4/mmm, and is estimated to lie about 145 meV per atom higher.", "The relaxed crystal is itself among the listed phases, one from Alexandria.", "No moments survive from a start with parallel spins.", "The band gap is indirect, from a point near k = (0.36, 0, 0.45) to a point near k = (0.52, 0, −0.45). At their nearest, the two edges' k-points lie 0.23 Å⁻¹ apart. The least direct gap lies at a point near k = (0.47, 0, −0.49). Here k is in the reciprocal axes of the conventional cell."]}, "run_times": {"relaxation_and_ground_state": ["The learned potential PET-MAD, first guess at the structure, which DFT may not use (11 atoms): 9 s on 4 vCPUs (AMD EPYC).", "r²SCAN single point, 2 runs (11 atoms): 7 s (36 k-points) and 14 s (72 k-points, spin-polarised) on 4 vCPUs (Intel Xeon).", "r²SCAN relaxation (11 atoms, 72 k-points, 7 steps): 27 s on 4 vCPUs (Intel Xeon).", "r²SCAN relaxation (11 atoms, 288 k-points, 2 steps): 8 s on 16 vCPUs (Intel Xeon).", "r²SCAN single point with band energies (11 atoms, 72 k-points, bands at 131 k-points): 17 s on 16 vCPUs (Intel Xeon).", "r²SCAN single point with band energies, 2 runs (11 atoms, 72 k-points): 7 s (bands at 20 k-points) and 16 s (bands at 28 k-points) on 4 vCPUs (Intel Xeon).", "r²SCAN+SOC single point with band energies, 2 runs (11 atoms, 36 k-points): 7 s (bands at 14 k-points) and 7 s (with a search for the band edges over many further k-points) on 16 vCPUs (Intel Xeon).", "Together these used 16 vCPU-minutes."]}}